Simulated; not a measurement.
{"formula": "AgTeCl", "space_group": "C2/m", "property": "electric field gradients and quadrupole couplings", "method": {"name": "r²SCAN+rVV10", "program": "dft", "known_error": "In our tests on 74 crystals, 83 quadrupole couplings of various elements lay typically 10% from the measured ones, and within 25% four times in five, though small ones can be far off."}, "notes": ["The gradients are for atoms at rest. Vzz is the tensor's principal value of largest size. A coupling is the size of eQVzz/h, for the isotope's tabulated quadrupole moment Q (Stone, IAEA, INDC(NDS)-0833, 2021).", "Spin–orbit coupling is left out, which can move the gradients at and beside Te. In our tests it moved some heavy elements' by next to nothing, and Bi's in Bi₂Se₃ by over half."], "caution": "Some of these results are doubtful; see the notes after them.", "values": {"sites": {"Ag": {"Vzz_1e21_V_per_m2": 11.5, "asymmetry": 0.24}, "Te": {"Vzz_1e21_V_per_m2": 39.0, "asymmetry": 0.59}, "Cl": {"Vzz_1e21_V_per_m2": -7.53, "asymmetry": 0.39, "Vzz_axis": "at 89° to its shortest bond (to Ag)", "isotope": "35Cl", "quadrupole_coupling_size_MHz": 14.9, "highest_NQR_line_MHz": 7.62}}}, "structure": {"cell": {"a": 8.987, "b": 7.761, "c": 4.968, "beta": 94.73}, "sites": [["Ag", "4g", 0, 0.2368, 0], ["Te", "4i", 0.3925, 0, 0.2936], ["Cl", "4i", 0.1412, 0, 0.7764]], "relaxed_in": "r²SCAN+rVV10", "starting_structure": "a calculated one from the Alexandria database"}, "ground_state": {"method": "r²SCAN+rVV10", "program": "dft", "energy_above_hull_meV_per_atom": 110, "magnetic_order": "none"}, "notes_on_the_results": {"notes": ["By Löwdin's projections, Cl's p orbital along the axis of Vzz holds 1.93 electrons, and the two across it 1.83 each on average. These counts move charge from anions to cations, so they compare only between sites with like neighbours, and to about 0.03 electron. In our tests an imbalance of under 0.2 electron followed the gradient poorly.", "At Ag and Te, a coarser mesh of k-points may change the gradient by up to a quarter, or by 0.04 × 10²¹ V/m² where it is small."]}, "run_times": {"this_property": ["r²SCAN+rVV10 single point with electric field gradients, 2 runs (6 atoms): 18 s (1,056 k-points) and 43 s (2,352 k-points) on 16 vCPUs (Intel Xeon).", "r²SCAN+rVV10 single point (6 atoms, 605 k-points): 19 s on 16 vCPUs (Intel Xeon).", "Together these used 21 vCPU-minutes."]}}